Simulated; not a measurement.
{"formula": "FePt", "space_group": "P4/mmm", "property": "relaxed structure and ground state", "method": {"name": "HSEsol", "program": "dft", "in_general": "The crystal is relaxed with density functional theory in a plane-wave PAW code, using HSEsol, a hybrid of PBEsol with a quarter of exact exchange at short range, with spin. DFT starts from a learned potential's guess (PET-MAD or PET-OMat) where that lies near the starting structure, and from the starting structure too where the guess goes far. A few collinear magnetic orders are tried wherever a moment survives, and the relaxation keeps the starting symmetry unless such an order lowers it. All this is at 0 K, for perfectly ordered crystals, without zero-point energy, spin–orbit coupling, a Hubbard U or long-range dispersion forces. Here r²SCAN relaxes each crystal first and searches its magnetic orders. HSEsol then relaxes it again on a coarser k-mesh, and its energy is corrected to the usual mesh by the change that r²SCAN shows between the two. In HSE06, where we tested it, that leaves an error of about 2 meV per atom in an insulator, and up to 20 in a metal. Where both functionals give a crystal no moments and a gap of over 0.15 eV, and r²SCAN shows that the coarser mesh displaces its structure, that is corrected in the same way.", "caveats": ["In a magnetic alloy or element, HSEsol has several states of the d orbitals, and one of lower symmetry may lie below this one. In our tests in HSE06 one did in four of eight such metals, by 0.04 to 0.21 eV per atom. Opposed spins can themselves lower the symmetry and reach such a state, so the difference between the two orders may be off by as much.", "HSEsol keeps HSE06's screening length, which HSE06's authors chose partly by its agreement with 13 solids' measured band gaps."]}, "notes": ["In a magnetic alloy or element, HSEsol has several states of the d orbitals, and one of lower symmetry may lie below this one. In our tests in HSE06 one did in four of eight such metals, by 0.04 to 0.21 eV per atom. Opposed spins can themselves lower the symmetry and reach such a state, so the difference between the two orders may be off by as much.", "HSEsol began from r²SCAN's result, and ran on a coarser k-mesh. Its energy is corrected to the usual mesh by the change that r²SCAN shows between the two, which in a metal leaves it uncertain by 5 to 20 meV per atom."], "structure": {"cell": {"a": 2.723, "c": 3.708}, "sites": [["Fe", "1a", 0, 0, 0], ["Pt", "1d", 0.5, 0.5, 0.5]], "relaxed_in": "HSEsol", "starting_structure": "a measured one from the Crystallography Open Database", "before_relaxation": {"space_group": "P4/mmm", "cell": {"a": 2.722, "c": 3.7}, "sites": [["Fe", "1a", 0, 0, 0], ["Pt", "1d", 0.5, 0.5, 0.5]]}}, "values": {"volume_Å3_per_atom": 13.74, "density_g_per_cm3": 15.16, "formation_energy_eV_per_atom": -0.482, "band_gap_eV": 0.0, "magnetic_order": "ferromagnetic", "net_spin_moment_μB_per_formula_unit": 3.68, "largest_atomic_spin_moment_μB": 3.47}, "measured": ["Measured at an unlisted temperature: a = 2.722 Å and c = 3.700 Å (Yuasa et al., Journal of the Physical Society of Japan 63, 3129, 1994; COD 1540807). The relaxed volume is 0.3% larger."], "notes_on_the_results": {"notes": ["Relaxed FePt: space group P4/mmm, 2 atoms in the primitive cell, 13.74 Å³ per atom, 15.16 g/cm³", "Neighbours: Fe has 8 Pt at 2.67 Å and 4 Fe at 2.72 Å [cuboctahedron]. Pt has 8 Fe at 2.67 Å and 4 Pt at 2.72 Å [cuboctahedron].", "Formation energy: −0.482 eV per atom, from ferromagnetic bcc Fe (space group Im-3m) and fcc Pt (space group Fm-3m, ferromagnetic in the lowest state that our search found in HSEsol, unlike the real metal).", "Magnetism: ferromagnetic, with a net moment of 3.68 μB per formula unit (μ₀M = 1.560 T). The moments within atomic spheres, whose radii are about 0.4 of each atom's shortest bond and so grow with it, are Fe 3.47, Pt 0.36 μB. r²SCAN searched the magnetic orders from ten collinear starts, and its best with opposed spins was then relaxed in HSEsol too. In HSEsol that lies 5.5 meV per Fe above parallel spins, give or take 40 on these k-meshes, which is too little to rank them. In r²SCAN itself, the best order with opposed spins lies 24 meV per Fe above parallel spins.", "r²SCAN had relaxed the crystal to 13.91 Å³ per atom.", "Band gap (HSEsol): none, so it is a metal."]}, "run_times": {"this_calculation": ["r²SCAN single point, 17 runs: from 3 s (2 atoms, 294 k-points, spin-polarised) to 48 s (8 atoms, 504 k-points, spin-polarised, light settings) on 4 vCPUs (Intel Xeon), summing to 5.8 min.", "r²SCAN single point (8 atoms, 484 k-points, spin-polarised, light settings): 3 s on one H100 GPU.", "r²SCAN relaxation, 4 runs (spin-polarised): from 43 s (2 atoms, 3,042 k-points, 5 steps) to 2.2 min (4 atoms, 640 k-points, 8 steps) on 4 vCPUs (Intel Xeon), summing to 5.0 min.", "r²SCAN relaxation, 3 runs (spin-polarised, 5 steps): from 25 s (2 atoms, 7,436 k-points) to 52 s (2 atoms, 7,776 k-points) on 16 vCPUs, summing to 1.9 min.", "HSEsol single point, 4 runs (spin-polarised): from 96 s (2 atoms, 1,944 k-points) to 4.0 min (4 atoms, 972 k-points) on 16 vCPUs, summing to 9.8 min.", "HSEsol relaxation, 2 runs (spin-polarised): 7.6 min (2 atoms, 1,944 k-points, 4 steps) and 12 min (4 atoms, 972 k-points, 5 steps) on 16 vCPUs.", "Together these used 9.0 vCPU-hours and 3 s of an H100."]}}